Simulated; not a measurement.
{"material": "amorphous Hf₅₇Si₃₅Ta₈ oxide", "family": "amorphous high-κ oxides", "design": {"base": "Hf", "second": "Si", "second_percent": 35, "third": "Ta", "third_percent": 8, "fourth": null, "fourth_percent": 0, "nitrogen": 0}, "nominal_atomic_percent": {"Hf": 18.75, "O": 67.11, "Si": 11.51, "Ta": 2.63}, "method": "One cell of this glass, which learned potentials quenched from the melt and DFT then relaxed. One cell's values scatter about the glass's. Springs kept the hot anions from pairing. So fast a quench leaves more disorder than a real glass has, and the composition may really crystallise or unmix. VASP then calculated the cells in r²SCAN+rVV10 at one k-point, without spin. A cell counts as relaxed if no force is over 0.15 eV/Å. A learned potential proposes how the ions follow a strain or a field, and directions in which it slides are pinned. That can leave one cell's modulus a fifth too high. The moduli are Voigt's averages, an upper bound. Neighbours are counted within 1.32 times the cation's usual distance to its three nearest anions, and their means are over the cations. The mean bond length averages each kind of bond's median. The formation energy is from the elements' crystals and molecules, whose runs had their own cutoff and k-meshes, with no correction. The electrons' responses are plain r²SCAN's. The spectrum is of independent electrons on a finer mesh, with the empty bands raised by HSE06's shift. Tauc's line is fitted where α is 30,000 to 200,000 per cm, and no gap is given where it ends well below the cells' lowest transitions. The index is at 633 nm, from ε∞ in a finite field, with that spectrum's dispersion.", "check_against_measurements": {"summary": "Against measurements on dense films and bulk glasses of oxides and oxynitrides, this method's mean error, and its root-mean-square error in a change, were: density 1% low and 5% (45 cases); Young's modulus 18% low and 21% (29 cases); index 1% high and 3% (34 cases); dielectric constant κ 3% low and 37% (76 cases); Tauc gap 13% low and 23% (31 cases, and 1 with no value). Over amorphous materials of all sorts, they were 1% high and 2% for 50 bond lengths, and 1% high and 13% for 53 coordination numbers. No formation energy or thermal conductivity was compared.", "properties": {"density": {"bar": "met", "least_change_taken_as_resolved": "12%"}, "Young's modulus": {"bar": "missed, with an error in a change of 21% (23% among films), against a bar of 11% and 64% for predicting no change", "least_change_taken_as_resolved": "26%"}, "refractive index": {"bar": "missed, with an error in a change of 4.1% among films, against a bar of 3.5% and 19% for predicting no change", "least_change_taken_as_resolved": "7%"}, "dielectric constant κ": {"bar": "missed, with an error in a change of 37% (45% among films), against a bar of 15% and 90% for predicting no change", "least_change_taken_as_resolved": "57%"}, "Tauc gap": {"bar": "missed, with an error in a change of 23%, against a bar of 9% and 39% for predicting no change", "least_change_taken_as_resolved": "26%"}, "mean bond length": {"bar": "missed, with an error in a change of 2.7% among films, against a bar of 2% and 22% for predicting no change", "least_change_taken_as_resolved": "4%"}, "mean coordination number": {"bar": "missed, with an error in a change of 13% (15% among films), against a bar of 10% and 69% for predicting no change", "least_change_taken_as_resolved": "17%"}}}, "atoms_in_the_cell": {"Hf": 18, "O": 68, "Si": 11, "Ta": 4}, "density_g_per_cm3": 6.507, "youngs_modulus_gpa": 108.339, "mean_coordination": 5.333, "mean_bond_length_angstrom": 1.957, "formation_energy_ev_per_atom": -3.336, "bulk_modulus_gpa": 86.721, "shear_modulus_gpa": 41.934, "failures": [], "structure_from_the_learned_potential": {"cubic_cell_side_angstrom": 11.119, "positions_angstrom": {"Hf": [[9.492, 5.083, 1.631], [1.385, 8.728, 5.515], [4.024, 9.633, 10.858], [1.094, 2.778, 2.871], [2.541, 7.483, 2.652], [9.609, 6.627, 7.503], [0.15, 0.757, 5.912], [8.161, 7.577, 11.028], [9.622, 3.762, 4.771], [6.907, 4.15, 10.75], [0.949, 5.724, 5.544], [7.548, 10.806, 0.296], [5.709, 8.243, 2.716], [7.146, 2.707, 2.962], [9.742, 9.786, 9.027], [1.311, 0.038, 8.855], [0.286, 7.627, 10.711], [6.916, 8.188, 7.135]], "O": [[6.417, 3.456, 1.356], [0.411, 3.346, 9.797], [9.74, 7.54, 9.502], [7.71, 5.781, 0.655], [5.068, 6.855, 7.612], [0.411, 1.912, 1.226], [0.366, 4.624, 1.495], [0.09, 7.491, 6.551], [7.642, 10.145, 5.996], [2.186, 1.358, 10.028], [0.396, 4.191, 4.152], [3.483, 2.863, 6.215], [1.327, 8.375, 1.182], [4.143, 8.456, 1.523], [6.611, 6.505, 3.106], [5.53, 9.493, 7.823], [8.988, 9.464, 10.918], [7.738, 6.295, 6.785], [10.039, 5.305, 5.967], [4.334, 7.816, 10.006], [2.857, 3.45, 8.741], [2.49, 3.705, 0.213], [1.914, 9.534, 3.362], [1.128, 7.215, 4.077], [7.402, 1.445, 7.23], [0.002, 10.562, 1.664], [1.409, 1.694, 7.347], [6.971, 0.732, 2.145], [4.129, 7.426, 3.853], [9.957, 6.965, 0.876], [8.097, 0.11, 9.363], [5.341, 5.223, 5.274], [10.639, 11.021, 7.733], [1.897, 10.409, 6.662], [9.08, 5.778, 3.465], [2.683, 5.805, 1.705], [5.893, 9.965, 3.645], [9.83, 2.04, 5.677], [1.324, 4.298, 6.844], [2.432, 7.096, 6.397], [5.617, 10.689, 10.894], [6.911, 2.484, 9.646], [5.198, 0.407, 6.242], [1.341, 6.017, 10.542], [5.462, 2.821, 3.948], [5.574, 5.351, 9.869], [0.947, 1.335, 4.183], [9.338, 2.438, 8.703], [8.824, 8.664, 7.587], [6.9, 7.524, 9.313], [3.257, 10.306, 8.906], [2.972, 5.376, 4.853], [10.523, 9.908, 5.277], [9.096, 3.91, 10.897], [8.554, 10.165, 3.566], [2.965, 3.231, 3.225], [9.824, 5.048, 8.685], [0.63, 9.179, 9.427], [3.755, 8.94, 5.815], [7.193, 1.037, 4.589], [8.632, 7.907, 4.972], [2.594, 10.554, 0.856], [6.1, 7.667, 5.355], [10.903, 0.277, 10.244], [9.149, 3.243, 2.77], [9.06, 0.921, 0.8], [7.026, 8.773, 1.174], [7.612, 4.154, 4.687]], "Si": [[8.959, 9.468, 4.997], [7.94, 1.632, 8.753], [7.133, 10.931, 3.46], [6.824, 0.494, 6.104], [5.349, 6.832, 9.259], [9.987, 3.692, 9.515], [1.972, 2.927, 10.012], [1.469, 9.936, 1.833], [10.644, 0.688, 0.685], [1.725, 5.054, 0.675], [2.257, 3.101, 7.285]], "Ta": [[7.534, 6.132, 4.669], [4.053, 3.754, 4.663], [4.25, 6.794, 5.715], [4.022, 10.249, 7.086]]}}, "structure_relaxed_by_dft": {"cubic_cell_side_angstrom": 11.082, "positions_angstrom": {"Hf": [[9.467, 5.062, 1.631], [1.372, 8.693, 5.506], [3.983, 9.627, 10.813], [1.112, 2.791, 2.845], [2.534, 7.501, 2.619], [9.559, 6.605, 7.479], [0.163, 0.746, 5.882], [8.138, 7.557, 11.0], [9.601, 3.738, 4.765], [6.878, 4.138, 10.734], [0.943, 5.702, 5.544], [7.508, 10.776, 0.28], [5.681, 8.216, 2.719], [7.151, 2.669, 2.962], [9.703, 9.764, 8.996], [1.308, 0.036, 8.826], [0.288, 7.592, 10.658], [6.891, 8.168, 7.098]], "O": [[6.401, 3.433, 1.371], [0.427, 3.331, 9.777], [9.689, 7.531, 9.471], [7.691, 5.759, 0.662], [5.041, 6.823, 7.584], [0.415, 1.918, 1.204], [0.384, 4.621, 1.502], [0.072, 7.461, 6.538], [7.633, 10.12, 5.973], [2.198, 1.333, 10.009], [0.402, 4.188, 4.138], [3.487, 2.839, 6.209], [1.291, 8.376, 1.161], [4.122, 8.463, 1.516], [6.581, 6.476, 3.08], [5.503, 9.463, 7.783], [8.966, 9.442, 10.896], [7.682, 6.255, 6.77], [10.0, 5.266, 5.973], [4.296, 7.804, 9.975], [2.874, 3.429, 8.738], [2.497, 3.676, 0.25], [1.878, 9.519, 3.354], [1.164, 7.184, 4.078], [7.373, 1.467, 7.195], [11.028, 10.549, 1.668], [1.403, 1.689, 7.335], [6.942, 0.702, 2.118], [4.105, 7.382, 3.825], [9.931, 6.939, 0.866], [8.07, 0.099, 9.306], [5.373, 5.225, 5.21], [10.609, 10.974, 7.688], [1.9, 10.391, 6.608], [9.039, 5.732, 3.475], [2.699, 5.817, 1.687], [5.851, 9.938, 3.661], [9.791, 2.005, 5.662], [1.323, 4.283, 6.847], [2.406, 7.082, 6.417], [5.581, 10.668, 10.832], [6.897, 2.471, 9.631], [5.193, 0.413, 6.177], [1.352, 5.986, 10.485], [5.463, 2.762, 3.956], [5.541, 5.336, 9.851], [0.968, 1.346, 4.159], [9.322, 2.43, 8.669], [8.79, 8.634, 7.553], [6.867, 7.508, 9.284], [3.244, 10.272, 8.855], [2.984, 5.346, 4.913], [10.49, 9.867, 5.249], [9.067, 3.888, 10.876], [8.517, 10.084, 3.533], [2.975, 3.254, 3.209], [9.798, 5.045, 8.683], [0.635, 9.15, 9.389], [3.744, 8.897, 5.78], [7.221, 1.028, 4.551], [8.584, 7.855, 4.99], [2.554, 10.544, 0.856], [6.063, 7.656, 5.322], [10.852, 0.275, 10.196], [9.146, 3.224, 2.757], [8.996, 0.965, 0.754], [6.998, 8.752, 1.174], [7.587, 4.088, 4.674]], "Si": [[8.929, 9.415, 4.979], [7.921, 1.631, 8.717], [7.106, 10.874, 3.435], [6.817, 0.507, 6.065], [5.317, 6.815, 9.233], [9.966, 3.677, 9.497], [1.983, 2.901, 10.006], [1.419, 9.938, 1.832], [10.582, 0.711, 0.669], [1.742, 5.045, 0.67], [2.266, 3.088, 7.282]], "Ta": [[7.465, 6.07, 4.668], [4.072, 3.73, 4.657], [4.222, 6.783, 5.706], [4.006, 10.236, 7.03]]}}, "run_times": ["melt and quench on the learned potential PET-MAD-S 1.6 (with VASP's single points, to correct its pressure), 6 runs (97 to 101 atoms): 4,766 to 6,353 s each on 4 vCPUs (AMD EPYC, Intel Xeon).", "r²SCAN+rVV10 relaxation in VASP, 6 runs (97 to 101 atoms): 282 to 1,496 s each on 16 vCPUs (AMD EPYC, Intel Xeon).", "r²SCAN response to a field in VASP, 4 runs (97 to 101 atoms): 2,161 to 2,427 s each on 16 vCPUs (AMD EPYC).", "r²SCAN response to a field in VASP (again, by damped steps, as the Born charges had missed their sum rule) (100 atoms): 2,814 s on 16 vCPUs (Intel Xeon).", "r²SCAN+rVV10 force constants in VASP, 4 runs (97 to 101 atoms): 531 to 1,106 s each on 16 vCPUs (AMD EPYC, Intel Xeon).", "r²SCAN+rVV10 elastic constants in VASP, 6 runs (97 to 101 atoms): 953 to 1,765 s each on 16 vCPUs (AMD EPYC, Intel Xeon).", "HSE06 levels in VASP, 4 runs (97 to 101 atoms): 152 to 253 s each on 16 vCPUs (AMD EPYC).", "r²SCAN optical spectrum in VASP, 4 runs (97 to 101 atoms): 473 to 924 s each on 16 vCPUs (AMD EPYC, Intel Xeon)."]}